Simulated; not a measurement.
{"formula": "Fe2MnGe", "space_group": "P4/mmm", "property": "surface energy and work function", "of": {"face": "(1 0 0)", "terminations": ["FeMn, with FeGe at 1.80 Å beneath it as cut", "FeGe, with FeMn at 1.80 Å beneath it as cut"]}, "method": {"name": "r²SCAN on a slab", "program": "dft", "known_error": "In our r²SCAN tests on four faces of Fe and Ni, work functions were 0.25 to 1.0 eV too low, and Fe's mean surface energy matched measurement; other magnets' are untested."}, "notes": ["The slab was started in the crystal's magnetic order, and no other was tried at the face.", "The surface stress is rough: in our test on one face of a metal, it went from 0.8 to 1.9 N/m with the mesh and the thickness.", "The moments are sizes, for each element's outermost atoms, however deep those lie. Each is within a sphere whose radius is about 0.4 of its atom's shortest bond, so a change in that bond at the face changes the value by that alone.", "The cut breaks 14.7 Fe–Fe (2.55 Å), 14.7 Fe–Ge (2.61 Å), 14.7 Fe–Mn (2.61 Å) and 14.7 Mn–Ge (2.55 Å) bonds per nm², for the two new faces together.", "The slab's two sides differ, so its energy and stress are their means, and any pair of numbers is in the order of the terminations.", "The slab is bare and stoichiometric. A learned potential (PET-OMat) chose its cut and starting positions, from which r²SCAN relaxed it, with its middle held. A reconstruction may have been missed, and no other thickness was tried.", "The remaining notes are on the crystal's structure and ground state.", "r²SCAN puts the magnetic metals Cr, Fe and Co too low in energy beside many of their compounds, so one that has been made can seem unstable, most of all where that element is among its competing phases.", "r²SCAN can give a metal moments that are too large, or that the real one lacks, and can choose the wrong order."], "structure": {"cell": {"a": 3.604, "c": 3.781}, "sites": [["Fe", "2e", 0, 0.5, 0.5], ["Mn", "1a", 0, 0, 0], ["Ge", "1c", 0.5, 0.5, 0]], "relaxed_in": "r²SCAN", "starting_structure": "a calculated one from the Alexandria database", "slab": {"atoms": 12, "thickness_A": 10.8, "surface_cell": {"a": 3.6, "b": 3.78, "gamma": 90.0}}}, "values": {"mean_surface_energy_J_per_m2": 1.93, "work_function_eV": [4.33, 4.58], "mean_tensile_surface_stress_averaged_over_directions_N_per_m": 1.1, "outer_atoms_move_out_from_slab_middle_A": [{"Fe": -0.12, "Mn": 0.23}, {"Fe": -0.03, "Ge": 0.07}], "moment_within_spheres_of_topmost_atoms_μB": [{"Fe": 2.84, "Mn": 4.0}, {"Fe": 2.95, "Mn": 2.93}], "their_moment_within_spheres_in_the_crystal_μB": [{"Fe": 2.48, "Mn": 2.84}, {"Fe": 2.48, "Mn": 2.84}]}, "ground_state": {"method": "r²SCAN", "program": "dft", "energy_above_hull_meV_per_atom": 34, "magnetic_order": "ferromagnetic"}, "run_times": {"this_property": ["The learned potential PET-OMat, first guess at the structure, which DFT may not use (4 atoms): 10 s on 4 vCPUs (AMD EPYC).", "The learned potential PET-OMat, screening and relaxations of candidate slabs, 3 runs (at most 96 atoms): from 20 s (1 face) to 1.9 min (13 faces) on 16 vCPUs (AMD EPYC), summing to 2.9 min.", "r²SCAN relaxation in a fixed cell, 3 runs (spin-polarised, cell with vacuum, 5 steps): from 18 s to 29 s (both of those: 12 atoms, 100 k-points) on 16 vCPUs, summing to 73 s.", "r²SCAN single point, 3 runs (spin-polarised, cell with vacuum): from 37 s (12 atoms, 225 k-points) to 70 s (20 atoms, 121 k-points) on 16 vCPUs (Intel Xeon), summing to 2.9 min.", "r²SCAN single point, 3 runs (4 atoms, spin-polarised): from 50 s (4,050 k-points) to 3.0 min (3,751 k-points) on 4 vCPUs (Intel Xeon), summing to 5.2 min.", "Together these used 2.2 vCPU-hours.", "These runs were for 3 cuts of its faces together."]}}